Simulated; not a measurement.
{"formula": "La2Ni4PtGe3", "space_group": "P-4m2", "property": "Bader charges", "method": {"name": "r²SCAN, with Bader's analysis of the density", "program": "our DFT code", "known_error": "In our tests on over 100 crystals, our DFT code's and VASP's mean charges of an element differed by 0.01 e in the median, and by about 0.3 e at most, in perchlorates, where our DFT code's match a calculation with all the electrons."}, "notes": ["Sites are numbered by element in the order of the structure's list, and are given only where an element's atoms differ by 0.05 e or more.", "A Bader charge is not an oxidation state: in a salt it's usually smaller, and in an alloy it also counts how the atoms share the space.", "Our own script averages the atoms' charges, and gives any maximum of the density on a bond between two like atoms of a non-metal or metalloid to those atoms.", "Electrons between the atoms, as in an electride, count as an atom's unless the density has a maximum there.", "The values leave out spin–orbit coupling."], "values": {"mean_charges_e": {"La": 1.58, "Ni": -0.3, "Pt": -0.94, "Ge": -0.34}, "charges_of_unlike_sites_e": {"Ge1": -0.18, "Ge2": -0.41}, "mean_basin_volumes_Å3": {"La": 20.3, "Ni": 14.2, "Pt": 21.1, "Ge": 17.8}}, "structure": {"cell": {"a": 4.187, "c": 9.803}, "sites": [["La", "2g", 0, 0.5, 0.2517], ["Ni", "1a", 0, 0, 0], ["Ni", "1b", 0.5, 0.5, 0], ["Ni", "2g", 0, 0.5, 0.6381], ["Pt", "1c", 0.5, 0.5, 0.5], ["Ge", "1d", 0, 0, 0.5], ["Ge", "2g", 0, 0.5, 0.8809]], "relaxed_in": "r²SCAN", "starting_structure": "a calculated one from the Alexandria database"}, "ground_state": {"method": "r²SCAN", "program": "our DFT code", "energy_above_hull_meV_per_atom": 60, "magnetic_order": "none"}, "run_times": {"this_property": ["Our DFT code, r²SCAN single point with Bader charges (10 atoms, 576 k-points): 66 s on 4 vCPUs (AMD EPYC)."]}}